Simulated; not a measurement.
{"formula": "Fr2KVF6", "space_group": "R-3m", "property": "band gap", "method": {"name": "HSE06, without phonons or spin–orbit coupling, but for the values that name the coupling", "program": "dft", "known_error": "In our tests on 44 magnetic insulators of 3d metals, HSE06 missed the measured gap, mostly an edge of absorption, by 0.7 eV on average, and was usually too wide."}, "notes": ["The least direct gap is taken within one spin.", "Excitations within a partly filled d shell can absorb light far below this gap.", "That is with the moments along c, and is only an estimate, since a magnet's band edges may be other states in the two methods.", "Coordinates of k are in the reciprocal axes of the conventional cell.", "The remaining notes are on the crystal's structure and ground state.", "Nearly all the compounds of Fr from which the hull is built are copies of like elements' compounds, so a missing competing phase is likelier than usual.", "r²SCAN+U can choose the wrong magnetic order, or give one to a crystal that really has none.", "With a U, an order of the d orbitals can distort a crystal far more than it really does."], "caution": "The crystal's structure or ground state is in some doubt; see the notes after the results.", "values": {"band_gap_eV": 3.69, "gap_type": "indirect, but nearly direct", "valence_top_at": "zone-boundary point k = (0, 0.5, 1)", "conduction_bottom_at": "Γ", "least_direct_gap_eV": 3.71, "least_direct_gap_at": "Γ", "band_gap_with_spin_orbit_eV": 3.69, "sizes_of_the_largest_moments_within_atomic_spheres_μB": {"V": 1.56}}, "structure": {"cell": {"a": 6.457, "c": 15.888}, "sites": [["Fr", "6c", 0, 0, 0.2493], ["K", "3a", 0, 0, 0], ["V", "3b", 0, 0, 0.5], ["F", "18h", 0.1427, 0.8573, 0.5713]], "relaxed_in": "r²SCAN+U (U = 1 eV on V)", "starting_structure": "a guess, made by putting other elements into another crystal's structure, with its cell estimated from like compounds, by learned potentials and a fit to DFT's volumes"}, "ground_state": {"method": "r²SCAN+U", "program": "dft", "energy_above_hull_meV_per_atom": 0, "band_gap_eV": 1.88, "band_gap_with_spin_orbit_eV": 1.88, "magnetic_order": "ferromagnetic", "kind_of_order_is_decided_in_this_method": false}, "notes_on_the_results": {"notes": ["Both edges belong to the majority spin.", "Spin–orbit coupling doesn't change the gap in r²SCAN+U on this structure, and so is taken not to change HSE06's.", "The remaining notes are on the crystal's structure and ground state.", "The crystal's structure is within 0.1 Å of space group Fm-3m.", "The crystal's relaxation began in space group Fm-3m with 10 atoms in the primitive cell, and didn't keep that symmetry.", "The magnetic order is undecided, since the lowest states are too close to rank with confidence."]}, "run_times": {"this_property": ["HSE06 single point with band energies (10 atoms, 50 k-points, bands at 2 k-points, spin-polarised): 18 s on 16 vCPUs (AMD EPYC)."]}}